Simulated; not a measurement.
{"title": "Co-reactant's ligand exchange, on α-cristobalite SiO₂(101) with 4.9 single silanols per nm²: first WF₆ binds at O–H and loses F as HF; and in this step H₂O replaces the grafted group's F with OH, releasing HF", "sort": "co-reactant's ligand exchange", "process": "Steps of this sort occur in a co-reactant's half-cycle of atomic layer deposition. These molecules and this surface are one of many combinations that were calculated for comparison, and need not be a working process.", "equation": "O–WF₅* + H₂O → O–WF₄(OH)* + HF", "notation": "A star marks what is bound to the surface. The atoms before a grafted atom count the surface's hydrogens that its ligands have taken, and it may be bonded to more.", "surface": "α-cristobalite SiO₂(101) with 4.9 single silanols per nm², carrying the product of O–H* + WF₆ → O–WF₅* + HF. Its W atom is bonded to one O of the face's own", "molecules": ["WF₆, tungsten hexafluoride", "H₂O, water", "HF, hydrogen fluoride"], "series": [{"series": "on several surfaces: first WF₆ binds at X–H and loses F as HF; and in this step H₂O replaces the grafted group's F with OH, releasing HF", "what_changes": "the surface", "here": "α-cristobalite SiO₂(101) with 4.9 single silanols per nm²"}, {"series": "on α-cristobalite SiO₂(101) with 4.9 single silanols per nm²: first MF₆ binds at O–H and loses F as HF; and in this step H₂O replaces the grafted group's F with OH, releasing HF", "what_changes": "the central atom M", "here": "W"}, {"series": "on α-cristobalite SiO₂(101) with 4.9 single silanols per nm²: first WL₆ binds at O–H and loses L as HL; and in this step H₂O replaces the grafted group's L with OH, releasing HL", "what_changes": "the ligand L", "here": "F"}, {"series": "on α-cristobalite SiO₂(101) with 4.9 single silanols per nm²: first WF₆ binds at O–H and loses F as HF; and in this step HY replaces the grafted group's F with Y, releasing HF", "what_changes": "the molecule HY", "here": "H₂O"}, {"series": "on α-cristobalite SiO₂(101) with 4.9 single silanols per nm²: first WF₆ binds at O–H and loses F as HF; and in this step H₂O replaces the grafted group's F with OH, releasing HF, with or without a helper, whose own adsorption counts in energies from the gas", "what_changes": "the helping molecule", "here": "none"}, {"series": "on α-cristobalite SiO₂(101) with 4.9 single silanols per nm²: H₂O replaces one F of grafted WF₆ after another", "what_changes": "the number of ligands already replaced", "here": 0}], "method": {"slab": "The slab was cut from the bulk crystal, with two sheets of tetrahedra. Its lowest layers are held at the bulk's places, and their cut bonds are capped with H. Its top was annealed with the learned potential PET-MAD-S 1.6, and r²SCAN+rVV10 then chose among several forms. The cell has r²SCAN+rVV10's own lattice constants. For this record DFT relaxed all but the 40 held atoms of the slab's 117 (WSi₃₂H₁₅O₆₄F₅), in a periodic cell of 12.86 by 12.86 Å at 99° (1.63 nm²) that is 25 Å high.", "dft": "Plane-wave PAW DFT in our DFT code, with a cutoff of 570 eV (around which the plane waves fade out), the Γ point alone, Gaussian smearing of 0.01 eV and a dipole correction. Each gas is one molecule in a box, at the same cutoff. Structures were converged on r²SCAN+rVV10's own forces, to 0.03 eV/Å unless a doubt says otherwise, by our optimiser, in which a learned potential only chooses the next point. Each energy is then a single point with a search for lower electronic states, magnetic ones included. The values in HSE06-D3(BJ), rev-vdW-DF2, RPBE and ωB97M-V are such single points on r²SCAN+rVV10's structures, and not those methods' own minima or saddles. RPBE has no dispersion term, so can put a state that dispersion binds, as it does a large adsorbed molecule, far too high.", "search": "Paths were searched with the potential PET-MAD (PET-MAD-S 1.6, learned from r²SCAN without spin), with D3(BJ) added. From 8 choices of reacting atoms it relaxed 234 poses with the bonds half made, tried to climb from 33 of them to saddles, and drove the bonds from 20 other starts, and found 45 paths, repeats included. The choices were of these sorts: at the grafted W, with the molecule's hydrogen going straight to the F; at the grafted W, with the molecule's proton passed on by an OH bonded to one Si. A second learned potential made 169 further searches for saddles and relaxed 200 poses of the adsorbed gas. The path that is given began as the second potential's proposal. 10 of the lowest paths were then tried in DFT. The record gives one that runs downhill from the gas if there is one, and otherwise the lowest, preferring those without side reactions. Each saddle has a negative curvature in DFT, and was followed down on both sides. A lower path, or another reaction altogether, may exist. Any barrier between the gas and the path's start wasn't searched for in DFT.", "zero_point_terms": "They are harmonic, from the vibrations of 13 atoms at and around the reacting bonds, with all the others held. Each is for r²SCAN+rVV10's own states, and needn't suit a method whose value is between others.", "warnings": "The optimiser's points go through the program's interface for dynamics, which can warn of a trajectory's energy whenever the search jumps to an unrelated structure. A real change of electronic state at a given structure shows against its single point, and is then listed as a doubt."}, "known_errors": ["This sort of step missed our check against measurements. Against 4 measured apparent activation energies, of silanes with silica's OH and of water with Al–CH₃, with zero-point terms added, r²SCAN+rVV10 was off by 0.27 eV on average (31% of their mean size), and too low in 2. On the same structures the error was 0.26 eV (30%) in HSE06-D3(BJ), 0.28 eV (33%) in rev-vdW-DF2, 0.48 eV (56%) in RPBE. Of 5 differences over 0.3 eV between those cases, r²SCAN+rVV10 had the right sign in 3, and was off by 0.45 eV (55%) on average. One reference was measured in supercritical CO₂, and one is our slope through two measured rates. No barrier of a metal precursor, or on a nitride, was checked. As a rough test of energies, one molecule's ligand exchanges in r²SCAN+rVV10 released this share of a whole cycle's measured heat, which includes the film's condensation: 72% for Al₂O₃.", "In 97 random steps of this kind, searched with one potential, a second search with twice the tries found a path more than 0.1 eV lower, or one with no barrier, in 16, where barriers averaged 0.9 eV. Three slower ones hadn't ended, and neither search can find a mechanism that wasn't among its routes.", "On our structures, mostly of non-metals, VASP's single points repeated 133 of r²SCAN+rVV10's barriers to 0.008 eV on average (1% of their mean size), and 159 reaction energies to 0.012 eV (1%). A finer k-mesh moved such values by under 0.01 eV on average (under 1%), and by 0.17 eV at most.", "Energies are electronic ones, extrapolated to no smearing, with no zero-point, thermal or entropy terms and no spin–orbit coupling. They hold for this slab and coverage, and the slab's size wasn't varied for this case."], "reacting_bonds": {"site_and_mechanism": "at the grafted W, with the molecule's proton passed on by an OH bonded to one Si", "bonds_to_form": ["W112–O118", "H119–O97", "H101–F116"], "bonds_to_break": ["O118–H119", "O97–H101"], "bonds_free_to_break_or_stay": ["W112–F116"]}, "outcome": "One saddle was found on the path. The path's largest rise is from the adsorbed complex to the products apart.", "values": [{"quantity": "barrier", "definition": "The energy of the saddle less that of the adsorbed complex. The path itself starts 0.18 eV above the latter, and no barrier between those two was calculated.", "eV": {"r²SCAN+rVV10": 0.75, "HSE06-D3(BJ)": 0.93, "rev-vdW-DF2": 0.87, "RPBE": 1.3, "ωB97M-V": 0.86}, "agreement": "The slab's 4 methods with dispersion span 0.18 eV, or 24% of r²SCAN+rVV10's value.", "zero_point_term_to_add_eV": {"r²SCAN+rVV10": -0.05}}, {"quantity": "saddle's energy from the gas", "definition": "The energy of the saddle less that of the reactants apart. It's negative where the saddle lies below the gas's level.", "eV": {"r²SCAN+rVV10": 0.01, "HSE06-D3(BJ)": 0.2, "rev-vdW-DF2": 0.18, "RPBE": 0.91, "ωB97M-V": 0.19}, "agreement": "The slab's 4 methods with dispersion agree on the sign, and span 0.19 eV.", "zero_point_term_to_add_eV": {"r²SCAN+rVV10": 0.06}}, {"quantity": "reverse barrier", "definition": "The energy of the saddle less that of the path's end.", "eV": {"r²SCAN+rVV10": 0.0, "HSE06-D3(BJ)": 0.0, "rev-vdW-DF2": 0.0, "RPBE": 0.0, "ωB97M-V": 0.01}, "agreement": "The slab's 4 methods with dispersion span 0.01 eV.", "zero_point_term_to_add_eV": {"r²SCAN+rVV10": -0.01}}, {"quantity": "largest rise", "definition": "Each method's own largest rise from one state to a later one, between the reactants and the products, among the states that it calculated. In r²SCAN+rVV10 it's from the adsorbed complex to the products apart.", "eV": {"r²SCAN+rVV10": 0.85, "HSE06-D3(BJ)": 0.93, "rev-vdW-DF2": 0.87, "RPBE": 1.3, "ωB97M-V": 0.86}, "agreement": "The slab's 4 methods with dispersion span 0.08 eV, or 9% of r²SCAN+rVV10's value.", "zero_point_term_to_add_eV": {"r²SCAN+rVV10": -0.13}}, {"quantity": "adsorption energy", "definition": "The energy of the adsorbed complex less that of the reactants apart. It's negative where the gas binds, before it reacts. Only places near the reacting sites were searched.", "eV": {"r²SCAN+rVV10": -0.74, "HSE06-D3(BJ)": -0.73, "rev-vdW-DF2": -0.69, "RPBE": -0.4, "ωB97M-V": -0.68}, "agreement": "The slab's 4 methods with dispersion agree on the sign, and span 0.06 eV, or 8% of r²SCAN+rVV10's value. RPBE, without dispersion, has the same sign as r²SCAN+rVV10.", "zero_point_term_to_add_eV": {"r²SCAN+rVV10": 0.11}}, {"quantity": "reaction energy", "definition": "The energy of the products apart less that of the reactants apart. It's negative where the step releases energy. The surface after was relaxed from this path's end, and may not be in its lowest form.", "eV": {"r²SCAN+rVV10": 0.11, "HSE06-D3(BJ)": 0.02, "rev-vdW-DF2": 0.08, "RPBE": 0.28, "ωB97M-V": 0.1}, "agreement": "The slab's 4 methods with dispersion agree on the sign, and span 0.09 eV, or 82% of r²SCAN+rVV10's value. RPBE, without dispersion, has the same sign as r²SCAN+rVV10.", "zero_point_term_to_add_eV": {"r²SCAN+rVV10": -0.02}}, {"quantity": "reaction energy to the lowest product found", "definition": "The same equation's energy, to the lowest product of a separate search over sites and conformers, which a learned potential proposed and DFT relaxed. No path to that product was calculated. This case's series take this value. Its route or site, before it relaxed: at the grafted W, with the molecule's proton passed on by an OH bonded to one Si. In it O107 is bonded to H119 and Si83; W112 is bonded to O118, F114, F113, O105, F115 and F117; O118 is bonded to H120 and W112; H119 is bonded to O107.", "eV": {"r²SCAN+rVV10": -0.03, "HSE06-D3(BJ)": -0.1, "rev-vdW-DF2": -0.04, "RPBE": 0.19, "ωB97M-V": -0.05}, "agreement": "The slab's 4 methods with dispersion agree on the sign, and span 0.07 eV."}, {"quantity": "reaction energy before anything leaves", "definition": "The energy of the path's end less that of the reactants apart.", "eV": {"r²SCAN+rVV10": 0.01, "HSE06-D3(BJ)": 0.2, "rev-vdW-DF2": 0.17, "RPBE": 0.9, "ωB97M-V": 0.18}, "agreement": "The slab's 4 methods with dispersion agree on the sign, and span 0.19 eV.", "zero_point_term_to_add_eV": {"r²SCAN+rVV10": 0.07}}, {"quantity": "desorption energy of what leaves", "definition": "The energy of the products apart less that of the path's end. It includes the surface's relaxation afterwards, and no barrier to it was searched for.", "eV": {"r²SCAN+rVV10": 0.1, "HSE06-D3(BJ)": -0.18, "rev-vdW-DF2": -0.1, "RPBE": -0.62, "ωB97M-V": -0.08}, "agreement": "The slab's 4 methods with dispersion disagree on the sign, and span 0.28 eV. RPBE, without dispersion, has the opposite sign to r²SCAN+rVV10.", "zero_point_term_to_add_eV": {"r²SCAN+rVV10": -0.09}}], "rate_constants": {"about": "log₁₀ of rates in s⁻¹ over one saddle at one site, by harmonic transition-state theory. Each takes its method's energies, and r²SCAN+rVV10's quantum vibrations of the atoms that the zero-point terms cover, with those under 50 cm⁻¹ raised to that. The spread is that of the methods with dispersion. It isn't the whole error, since tunnelling, other paths, anharmonic motion and the other atoms' entropy are left out. None is given where a barrier is too low for the theory, or from a molecule that the method binds by under 3kT. They haven't been checked against measurements, and aren't rates of growth or etching.", "tables": [{"of": "From the gas over the saddle. It's for a free site and an ideal gas at 1 Torr, and holds while adsorbed molecules mostly desorb again. None is given where they would mostly fill the site.", "rates": [{"celsius": 100, "log10_per_second": {"r²SCAN+rVV10": 0.1, "HSE06-D3(BJ)": -2.5, "rev-vdW-DF2": -2.1, "RPBE": -12.0, "ωB97M-V": -2.3}, "spread_in_decades": 2.6}, {"celsius": 200, "log10_per_second": {"r²SCAN+rVV10": 0.1, "HSE06-D3(BJ)": -2.0, "rev-vdW-DF2": -1.7, "RPBE": -9.5, "ωB97M-V": -1.8}, "spread_in_decades": 2.1}, {"celsius": 300, "log10_per_second": {"r²SCAN+rVV10": 0.1, "HSE06-D3(BJ)": -1.6, "rev-vdW-DF2": -1.4, "RPBE": -7.8, "ωB97M-V": -1.5}, "spread_in_decades": 1.7}, {"celsius": 400, "log10_per_second": {"r²SCAN+rVV10": 0.1, "HSE06-D3(BJ)": -1.4, "rev-vdW-DF2": -1.2, "RPBE": -6.7, "ωB97M-V": -1.3}, "spread_in_decades": 1.5}]}, {"of": "From the adsorbed complex over the saddle. The molecule can desorb instead, so this doesn't rank gases by how readily they react.", "rates": [{"celsius": 100, "log10_per_second": {"r²SCAN+rVV10": 1.9, "HSE06-D3(BJ)": -0.5, "rev-vdW-DF2": 0.3, "RPBE": -5.5, "ωB97M-V": 0.4}, "spread_in_decades": 2.4}, {"celsius": 200, "log10_per_second": {"r²SCAN+rVV10": 3.8, "HSE06-D3(BJ)": 1.8, "rev-vdW-DF2": 2.5, "RPBE": -2.1, "ωB97M-V": 2.6}, "spread_in_decades": 2.0}, {"celsius": 300, "log10_per_second": {"r²SCAN+rVV10": 5.0, "HSE06-D3(BJ)": 3.4, "rev-vdW-DF2": 3.9, "RPBE": 0.1, "ωB97M-V": 4.0}, "spread_in_decades": 1.6}, {"celsius": 400, "log10_per_second": {"r²SCAN+rVV10": 5.8, "HSE06-D3(BJ)": 4.4, "rev-vdW-DF2": 4.9, "RPBE": 1.6, "ωB97M-V": 4.9}, "spread_in_decades": 1.4}]}]}, "states": {"about": "All of these are r²SCAN+rVV10's, unless a key names another method. An atom's number is its place in the cell, and a bonded neighbour is any atom within about 1.3 times the sum of the covalent radii, which at a saddle can be a mere contact. Energies count from the surface before the step, with any arriving gas far away. An imaginary wavenumber is from DFT's curvature along a direction that the optimiser's model gave, so its size is a lower limit. Stiff vibrations are the harmonic ones above 1300 cm⁻¹, of the atoms around the reacting bonds alone. A slab's gap and edges are those of the whole thin slab at its k-points, surface states and underside included, so they aren't the material's own. Where a molecule has no bound empty level, its LUMO is a state of its box. The dipole is the whole cell's, and is positive where its positive end is on top.", "in_order": [{"state": "the surface before the step", "is": "a minimum", "lengths_Å": {"H101–F116": 3.03, "O97–H101": 0.96, "W112–F116": 1.84}, "stiff_vibrations_per_cm": [3780], "bonded_neighbours_Å": {"O97": "H101 0.96, Si73 1.62", "H101": "O97 0.96", "W112": "O105 1.83, F116 1.84, F114 1.84, F113 1.85, F117 1.86, F115 1.87", "F116": "W112 1.84"}, "bader_charges_e": {"O97": -1.45, "H101": 0.63, "W112": 3.46, "F116": -0.59}, "gap_eV": {"r²SCAN+rVV10": 3.39, "HSE06-D3(BJ)": 4.57}, "band_edges_from_the_vacuum_eV": {"r²SCAN+rVV10": {"highest_filled": -8.51, "lowest_empty": -5.12}, "HSE06-D3(BJ)": {"highest_filled": -9.4, "lowest_empty": -4.84}}, "dipole_e_Å": -0.3}, {"state": "the arriving gas", "is": "a molecule of H₂O", "lengths_Å": {"O118–H119": 0.96}, "stiff_vibrations_per_cm": [1642, 3810, 3912], "bonded_neighbours_Å": {"O118": "H119 0.96, H120 0.96", "H119": "O118 0.96"}, "bader_charges_e": {"O118": -1.14, "H119": 0.57}, "homo_lumo_gap_eV": {"r²SCAN+rVV10": 7.22, "HSE06-D3(BJ)": 7.97}}, {"state": "the adsorbed complex", "is": "a minimum off the path, the lowest that was found with the gas whole, which may lie at another site", "energy_eV": -0.74, "lengths_Å": {"O118–H119": 0.96, "H120–O106": 1.75, "O118–H104": 1.76}, "stiff_vibrations_per_cm": [1669, 3432, 3766, 3854], "bonded_neighbours_Å": {"H104": "O100 0.97", "O106": "H109 0.97, Si82 1.63", "O118": "H119 0.96, H120 0.98", "H119": "O118 0.96", "H120": "O118 0.98"}, "bader_charges_e": {"H104": 0.65, "O106": -1.46, "O118": -1.21, "H119": 0.59, "H120": 0.65, "sum over the atoms from the gas": 0.03}, "gap_eV": {"r²SCAN+rVV10": 3.06, "HSE06-D3(BJ)": 4.26}, "dipole_e_Å": 0.02}, {"state": "the path's start", "is": "a minimum", "energy_eV": -0.56, "lengths_Å": {"W112–O118": 2.18, "H119–O97": 1.64, "H101–F116": 1.79, "O118–H119": 0.99, "O97–H101": 0.97, "W112–F116": 1.94}}, {"state": "the saddle", "is": "a saddle", "energy_eV": 0.01, "lengths_Å": {"W112–O118": 1.96, "H119–O97": 1.01, "H101–F116": 1.09, "O118–H119": 1.59, "O97–H101": 1.26, "W112–F116": 2.21}, "angles_deg": {"H119–O118–W112": 130, "F116–W112–O118": 70, "O118–H119–O97": 143, "H101–O97–H119": 89, "O97–H101–F116": 166, "W112–F116–H101": 120}, "imaginary_wavenumber_per_cm": 28, "stiff_vibrations_per_cm": [1557, 1573, 2983, 3777], "bonded_neighbours_Å": {"O97": "H119 1.01, H101 1.26, Si73 1.65", "H101": "F116 1.09, O97 1.26", "W112": "F113 1.84, F115 1.86, F114 1.88, F117 1.92, F116 2.21, O105 1.85, O118 1.96", "F116": "H101 1.09, W112 2.21", "O118": "H120 0.97, W112 1.96", "H119": "O97 1.01"}, "bader_charges_e": {"O97": -1.46, "H101": 0.71, "W112": 3.41, "F116": -0.73, "O118": -1.15, "H119": 0.67}, "gap_eV": {"r²SCAN+rVV10": 4.16, "HSE06-D3(BJ)": 5.37}, "dipole_e_Å": -0.63}, {"state": "the path's end", "is": "a minimum", "energy_eV": 0.01, "lengths_Å": {"W112–O118": 1.96, "H119–O97": 1.01, "H101–F116": 1.07, "O118–H119": 1.6, "O97–H101": 1.28, "W112–F116": 2.22}, "stiff_vibrations_per_cm": [1544, 1686, 3036, 3774], "bonded_neighbours_Å": {"O97": "H119 1.01, Si73 1.65", "H101": "F116 1.07", "W112": "F113 1.84, F115 1.86, F114 1.89, F117 1.92, F116 2.22, O105 1.85, O118 1.96", "F116": "H101 1.07, W112 2.22", "O118": "H120 0.97, W112 1.96", "H119": "O97 1.01"}, "bader_charges_e": {"O97": -1.46, "H101": 0.71, "W112": 3.41, "F116": -0.73, "O118": -1.15, "H119": 0.67}, "gap_eV": {"r²SCAN+rVV10": 4.16, "HSE06-D3(BJ)": 5.38}, "dipole_e_Å": -0.64}, {"state": "the surface after the step", "is": "a minimum", "lengths_Å": {"W112–O118": 1.85, "H119–O97": 0.97, "O118–H119": 1.82}, "stiff_vibrations_per_cm": [3166, 3677], "bonded_neighbours_Å": {"O97": "H119 0.97, Si73 1.60", "W112": "O118 1.85, O105 1.86, F114 1.85, F113 1.85, F115 1.86, F117 1.87", "O118": "H120 0.99, W112 1.85", "H119": "O97 0.97"}, "bader_charges_e": {"O97": -1.48, "W112": 3.43, "O118": -1.17, "H119": 0.64}, "gap_eV": {"r²SCAN+rVV10": 3.88, "HSE06-D3(BJ)": 5.08}, "band_edges_from_the_vacuum_eV": {"r²SCAN+rVV10": {"highest_filled": -8.57, "lowest_empty": -4.7}, "HSE06-D3(BJ)": {"highest_filled": -9.5, "lowest_empty": -4.42}}, "dipole_e_Å": -0.43}, {"state": "the leaving gas", "is": "a molecule of HF", "lengths_Å": {"H101–F116": 0.92}, "stiff_vibrations_per_cm": [4092], "bonded_neighbours_Å": {"H101": "F116 0.92", "F116": "H101 0.92"}, "bader_charges_e": {"H101": 0.72, "F116": -0.72}, "homo_lumo_gap_eV": {"r²SCAN+rVV10": 9.74, "HSE06-D3(BJ)": 10.74}}]}, "structures": {"about": "Positions in Å of the reacting groups and the atoms that hold them, with the vacuum along +z. The slab is periodic in its plane, so two bonded atoms may be printed a cell apart. The minima and saddles are r²SCAN+rVV10's.", "the path's start": "Si73 4.91 7.35 12.34; O97 4.90 7.87 13.89; H101 4.12 8.36 14.20; O105 5.02 11.70 14.27; W112 4.78 11.17 16.02; F113 4.57 10.39 17.67; F114 6.58 11.55 16.41; F115 4.75 12.88 16.74; F116 3.73 9.68 15.35; F117 2.96 11.74 15.96; O118 6.06 9.46 15.60; H119 5.78 8.78 14.93; H120 7.01 9.61 15.51", "the saddle": "Si73 4.92 7.36 12.35; O97 4.86 7.86 13.92; H101 4.07 8.69 14.43; O105 5.01 11.74 14.28; W112 4.86 11.02 15.98; F113 4.39 10.08 17.50; F114 6.61 11.39 16.56; F115 4.78 12.68 16.81; F116 3.60 9.50 14.99; F117 3.00 11.50 15.91; O118 5.96 9.49 15.42; H119 5.62 8.31 14.41; H120 6.90 9.59 15.61", "the path's end": "Si73 4.91 7.35 12.35; O97 4.85 7.85 13.92; H101 4.05 8.70 14.44; O105 5.02 11.74 14.28; W112 4.88 11.02 15.98; F113 4.42 10.08 17.50; F114 6.65 11.41 16.48; F115 4.81 12.65 16.87; F116 3.59 9.50 14.99; F117 3.03 11.51 15.91; O118 5.95 9.47 15.43; H119 5.61 8.28 14.41; H120 6.90 9.57 15.59"}, "run_times": ["search for the lowest product with the learned potential PET-MAD and D3(BJ), 2 runs (119 to 120 atoms): 381 to 980 s each on 16 vCPUs (AMD EPYC, Intel Xeon).", "first guesses at the step's saddles with the learned potential PET-MAD and D3(BJ), 2 runs (119 to 120 atoms): 265 to 353 s each on 16 vCPUs (Intel Xeon).", "relaxations with a learned potential, and not DFT, 3 runs (117 to 120 atoms): 53 to 62 s each on one shared H100.", "checks of the proposed structures with the learned potential PET-MAD and D3(BJ), 3 runs (119 to 120 atoms): 35 to 1,298 s each on 8 vCPUs (AMD EPYC, Intel Xeon).", "r²SCAN+rVV10 relaxation in our DFT code, with the learned potential PET-MAD choosing the steps, 17 runs (112 to 120 atoms): 35 to 111 s each on 16 vCPUs (AMD EPYC).", "r²SCAN+rVV10 single point in our DFT code, with a search for lower electronic states, 20 runs (112 to 120 atoms): 46 to 124 s each on 16 vCPUs (AMD EPYC, Intel Xeon).", "r²SCAN+rVV10 relaxation of a molecule in our DFT code, with the learned potential PET-MAD choosing the steps, 3 runs (2 to 7 atoms): 19 to 28 s each on 8 vCPUs (AMD EPYC).", "r²SCAN+rVV10 single point of a molecule in our DFT code, with a search for lower electronic states, 3 runs (2 to 7 atoms): 15 to 31 s each on 8 vCPUs (AMD EPYC).", "search for the step's paths with the learned potential PET-MAD and D3(BJ) (120 atoms): 5,485 s on 16 vCPUs (Intel Xeon).", "searches for saddles and their ends with a learned potential, and not DFT, 3 runs (120 atoms): 53 to 319 s each on one shared H100.", "turning groups about their bonds, with no energies: 2 s on 4 vCPUs (AMD EPYC).", "r²SCAN+rVV10 search for saddles and their ends in our DFT code, with the learned potential PET-MAD choosing the steps (120 atoms): 1,581 s on 16 vCPUs (AMD EPYC).", "rev-vdW-DF2 single point in our DFT code, with a search for lower electronic states, 2 runs (117 to 118 atoms): 50 to 54 s each on 16 vCPUs (AMD EPYC).", "RPBE single point in our DFT code, with a search for lower electronic states, 2 runs (117 to 118 atoms): 36 to 41 s each on 16 vCPUs (AMD EPYC).", "HSE06-D3(BJ) single point in our DFT code, with a search for lower electronic states, 2 runs (117 to 118 atoms): 12 s each on one H200.", "ωB97M-V single point in our DFT code, with a search for lower electronic states, 2 runs (117 to 118 atoms): 25 to 29 s each on one H200.", "rev-vdW-DF2 single point of a molecule in our DFT code, with a search for lower electronic states, 2 runs (2 to 3 atoms): 20 to 21 s each on 8 vCPUs (AMD EPYC).", "RPBE single point of a molecule in our DFT code, with a search for lower electronic states, 2 runs (2 to 3 atoms): 11 s each on 8 vCPUs (AMD EPYC).", "HSE06-D3(BJ) single point of a molecule in our DFT code, with a search for lower electronic states, 2 runs (2 to 3 atoms): 17 to 20 s each on 8 vCPUs (AMD EPYC).", "ωB97M-V single point of a molecule in our DFT code, with a search for lower electronic states, 2 runs (2 to 3 atoms): 49 to 53 s each on 8 vCPUs (AMD EPYC).", "rev-vdW-DF2 single points on 4 structures in our DFT code, with a search for lower electronic states (120 atoms): 269 s on 16 vCPUs (AMD EPYC).", "RPBE single points on 4 structures in our DFT code, with a search for lower electronic states (120 atoms): 129 s on 16 vCPUs (AMD EPYC).", "HSE06-D3(BJ) single points on 4 structures in our DFT code, with a search for lower electronic states (120 atoms): 53 s on one H200.", "ωB97M-V single points on 4 structures in our DFT code, with a search for lower electronic states (120 atoms): 120 s on one H200.", "r²SCAN+rVV10 force constants by finite differences in our DFT code, 5 runs (117 to 120 atoms): 589 to 885 s each on 16 vCPUs (AMD EPYC).", "r²SCAN+rVV10 force constants by finite differences in our DFT code, 2 runs (2 to 3 atoms): 38 to 71 s each on 8 vCPUs (AMD EPYC)."]}